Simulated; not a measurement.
{"formula": "Zr2MnAl3", "space_group": "P6_3/mmc", "property": "relaxed structure and formation energy", "method": {"name": "r²SCAN", "program": "our DFT code", "known_error": "On magnetic metals in our tests, it missed measured formation enthalpies by 0.08 eV per atom and volumes by 2% on average. Its competing phases and elements may have used any of our builds. Put on one zero, their energies agreed within 0.13 meV per atom in nine of ten, but about one magnetic run in fifty ended in another state."}, "notes": ["A learned potential took the relaxation's first steps, and DFT finished it. No distortion of lower symmetry was looked for, except any that an order of spins or orbitals brings, so the crystal may be unstable against one.", "In our tests the cohesive energies of 22 transition metals missed by 0.4 eV per atom on average, and a compound carries its elements' errors in proportion.", "The states at the Fermi level are averaged over about 0.1 eV.", "The formation energy is relative to ω-Zr (lower in r²SCAN than its usual form), antiferromagnetic δ-Mn (lower in r²SCAN than its usual form) and fcc Al.", "r²SCAN can give a metal moments that are too large, or that the real one lacks, and can choose the wrong order."], "caution": "Some of these results are doubtful; see the notes after them.", "structure": {"cell": {"a": 5.32, "c": 8.573}, "sites": [["Zr", "4f", "1/3", "2/3", 0.0606], ["Mn", "2a", 0, 0, 0], ["Al", "6h", 0.8313, 0.6626, 0.25]], "relaxed_in": "r²SCAN", "before_relaxation": {"source": "a calculated one from the Open Quantum Materials Database", "space_group": "P6_3/mmc", "cell": {"a": 5.327, "c": 8.467}, "sites": [["Zr", "4f", "1/3", "2/3", 0.0585], ["Mn", "2a", 0, 0, 0], ["Al", "6h", 0.8317, 0.6634, 0.25]]}}, "values": {"formation_energy_eV_per_atom": -0.544, "energy_above_hull_meV_per_atom": 0, "cohesive_energy_eV_per_atom": 4.77, "band_gap_eV": 0.0, "states_at_fermi_level_per_eV_per_atom": 0.47, "unenhanced_sommerfeld_coefficient_mJ_per_K2_per_mol_of_atoms": 1.1, "density_g_per_cm3": 5.03, "volume_Å3_per_atom": 17.51, "magnetic_order": "antiferromagnetic", "kind_of_order_is_decided_in_this_method": true, "net_moment_μB_per_formula_unit": 0.0, "dimensions_of_bonding": 3, "is_polar": false, "nearest_neighbours_Å": {"Al–Al": 2.63, "Mn–Al": 2.65, "Zr–Al": 3.07}, "neighbours": {"Zr": "9 Al (3 at 3.07 and 6 at 3.12 Å), 3 Mn at 3.12 Å and 4 Zr (3 at 3.24 and 1 at 3.25 Å)", "Mn": "6 Al at 2.65 Å and 6 Zr at 3.12 Å [icosahedron]", "Al": "4 Al (2 at 2.63 and 2 at 2.69 Å), 2 Mn at 2.65 Å and 6 Zr (2 at 3.07 and 4 at 3.12 Å) [icosahedron]"}, "lowest_mixture_of_other_formulas": [{"formula": "ZrAl2", "space_group": "P6_3/mmc", "share_of_atoms": 0.5, "formation_energy_eV_per_atom": -0.607, "structure_is_from": "the Materials Project"}, {"formula": "ZrMnAl", "space_group": "Cmcm", "share_of_atoms": 0.5, "formation_energy_eV_per_atom": -0.447, "structure_is_from": "our own calculations"}], "energy_above_that_mixture_meV_per_atom": -17}, "repeats": [{"of": "relaxation and ground state", "report": ["VASP relaxed Zr₂MnAl₃ again in r²SCAN, from our DFT code's structure but with its own starting spins, with VASP's own PAW files and energies of the elements. Our DFT code's values are in brackets.", "It has space group P6_3/mmc, with a = 5.320 Å (5.320 Å), c = 8.574 Å (8.573 Å), and no atom shifted by more than 0.001 Å within the cell.", "Formation energy: −0.545 eV per atom (−0.544).", "Volume: 17.51 Å³ per atom (17.51).", "Gap: 0.00 eV (0.00).", "Net moment: 0.00 μB per formula unit (0.00).", "Largest site moment: 3.50 μB (3.49).", "Magnetism: antiferromagnetic, with no net moment. Spins are opposed in all of the Mn–Mn pairs at 4.29 Å and in 2/3 at 5.32 Å. The spins form alternating (102) layers, 3.1 Å apart. The moments within atomic spheres, whose radii are about 0.4 of each atom's shortest bond and so grow with it, are Zr ±0.20, Mn ±3.50 μB.", "This is the lowest state found from six collinear starts. On the structure relaxed from parallel spins, rougher runs with fewer k-points give the states these energies in meV per Mn, by the share of Mn–Mn pairs that are opposed: this order (all at 4.26 Å and 2/3 at 5.35 Å), −76; none at 4.26 Å and 2/3 at 5.35 Å, −49; half at 4.26 Å and 2/3 at 5.35 Å, −36; half at 4.26 Å and none at 5.35 Å, −19.7; parallel, 0. With each relaxed and with the full k-points, this state lies 94 meV per Mn below parallel spins. The list leaves out further states, from +5.5 up.", "By our own fit to the orders' energies, the couplings compete. So a non-collinear order, which this search leaves out, is likely to be lower.", "This order shifts atoms by up to 0.03 Å, which is averaged out in the structure above."], "run_times": {"this_calculation": ["The learned potential PET-OMat, finite-difference Hessian to precondition DFT's relaxation, 3 runs: from 9 s (12 atoms) to 10 s (24 atoms) on 4 vCPUs (Intel Xeon), summing to 28 s."]}}], "notes_on_the_results": {"notes": ["The hull is built from a list of measured and predicted phases of these elements, in the same method. Most of those were relaxed by a learned potential and then loosely by DFT, which in a few left the potential's cell as it was. Where a further search of such a phase's structure and magnetic order ended lower and lowers the hull, that result counts.", "Another structure of this formula, one from Alexandria in space group R-3m, lies 10 meV per atom above the crystal.", "The relaxed crystal is itself among the listed phases, one from OQMD.", "A non-collinear magnetic order, of which none was calculated, is likely to be lower.", "In its magnetic order, a distortion shifts atoms by up to 0.03 Å, which is averaged out in the structure that is given."]}, "run_times": {"relaxation_and_ground_state": ["The learned potential PET-OMat, first guess at the structure, which DFT may not use (12 atoms): 11 s on 4 vCPUs (AMD EPYC).", "Our DFT code, r²SCAN single point, 3 runs (12 atoms, spin-polarised): from 10 s (75 k-points) to 18 s (384 k-points, light settings) on 4 vCPUs (AMD EPYC), summing to 42 s.", "Our DFT code, r²SCAN single point, 9 runs (spin-polarised): from 7 s (12 atoms, 320 k-points, light settings) to 26 s (24 atoms, 256 k-points, light settings) on 16 vCPUs (AMD EPYC), summing to 2.1 min.", "Our DFT code, r²SCAN relaxation, 3 runs (spin-polarised): from 13 s (12 atoms, 245 k-points, 6 steps) to 32 s (24 atoms, 90 k-points, 5 steps) on 16 vCPUs (AMD EPYC), summing to 58 s.", "Our DFT code, r²SCAN single point with band energies (24 atoms, 224 k-points, bands at 135 k-points, spin-polarised): 41 s on 16 vCPUs (AMD EPYC).", "Together these used 63 vCPU-minutes."]}}